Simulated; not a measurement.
{"formula": "CaHfO3", "space_group": "Pnma", "property": "quasiparticle band gap", "method": {"name": "G₀W₀ from r²SCAN, without phonons or spin–orbit coupling, but for the values that name the coupling", "program": "dft", "known_error": "In our tests on 47 oxides of early transition metals, G₀W₀ from r²SCAN was nearly always too wide: by 0.3 eV on average against ten band gaps, and by 1.2 against 37 edges of absorption. With Ti, V or Cr that is probably partly because our basis is incomplete."}, "notes": ["For the gap with spin–orbit coupling, each band edge is moved as the coupling moves it in r²SCAN.", "Excitons absorb light below this gap: by some tens of meV in a covalent semiconductor, by up to several tenths of an eV in an oxide, and by 1 to 4 eV where molecular ions or separate groups, such as NO₂⁻ or VO₄³⁻, hold them.", "The DFT code gives the quasiparticle levels, and our own scripts extrapolate them in plane waves and k-points and interpolate them onto a denser mesh of k-points."], "structure": {"cell": {"a": 5.734, "b": 7.969, "c": 5.555}, "sites": [["Ca", "4c", 0.0503, 0.25, 0.4869], ["Hf", "4a", 0, 0, 0], ["O", "4c", 0.4616, 0.25, 0.604], ["O", "8d", 0.2013, 0.555, 0.6987]], "relaxed_in": "r²SCAN", "starting_structure": "a calculated one from the Materials Project"}, "values": {"band_gap_eV": 6.88, "gap_type": "direct", "valence_top_at": "Γ", "conduction_bottom_at": "Γ", "least_direct_gap_eV": 6.88, "numerical_error_eV": 0.09, "quasiparticle_weight_at_valence_top": 0.78, "quasiparticle_weight_at_conduction_bottom": 0.83, "gap_between_the_same_states_in_r²SCAN_eV": 5.04, "gap_between_the_same_states_with_bare_exchange_eV": 15.3, "band_gap_with_spin_orbit_eV": 6.81, "least_direct_gap_with_spin_orbit_eV": 6.81}, "ground_state": {"method": "r²SCAN", "program": "dft", "energy_above_hull_meV_per_atom": 0, "band_gap_eV": 5.04, "band_gap_with_spin_orbit_eV": 4.98, "magnetic_order": "none"}, "notes_on_the_results": {"notes": ["On 32 k-points, with the screening and the empty bands cut off at 100 eV, G₀W₀'s gap is an unconverged 6.48 eV. Extrapolating the mesh, from 8 and 32 points, changes that by 0.00 eV. Extrapolating the basis, by runs with harder PAW files and cutoffs of up to 260 eV on a coarser mesh, and by a remainder that is fitted to higher cutoffs in small cells, changes it by +0.39 eV. The numerical error is about ±0.09 eV, mostly from the basis."]}, "run_times": {"this_property": ["G₀W₀@r²SCAN quasiparticle energies with their ground state, 4 runs (20 atoms): from 17 s (2 k-points, 684 bands, 100 eV screening cutoff) to 52 s (2 k-points, 1,330 bands, 165 eV screening cutoff) on 4 vCPUs, summing to 2.1 min.", "G₀W₀@r²SCAN quasiparticle energies with their ground state, 2 runs (20 atoms): 40 s (32 k-points, 684 bands, 100 eV screening cutoff) and 43 s (2 k-points, 2,524 bands, 260 eV screening cutoff) on 16 vCPUs (AMD EPYC).", "r²SCAN single point with band energies (20 atoms, 36 k-points, bands at 5 k-points): 9 s on 4 vCPUs (Intel Xeon 6975P-C).", "r²SCAN+SOC single point with band energies (20 atoms, 36 k-points, with a search for the band edges over many further k-points): 4 s on one H100 GPU.", "Together these used 31 vCPU-minutes and 4 s of an H100."]}}